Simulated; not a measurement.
{"formula": "Pb2CmSbO6", "space_group": "C2/c", "property": "electric field gradients and quadrupole couplings", "method": {"name": "r²SCAN", "program": "dft", "known_error": "In our tests on 74 crystals, none a known magnet or with a U, 83 quadrupole couplings lay typically 10% from the measured ones, but small ones can be far off, and in four salts with nearly degenerate d orbitals Fe's Mössbauer splittings were mostly 1.6 to 3 times too large."}, "notes": ["The gradients are for atoms at rest. Vzz is the tensor's principal value of largest size. A coupling is the size of eQVzz/h, for the isotope's tabulated quadrupole moment Q (Stone, IAEA, INDC(NDS)-0833, 2021). A site's number counts its element's sites in the structure's order.", "Spin–orbit coupling is left out, which can move the gradients at and beside Pb, Cm and Sb. In our tests it moved some heavy elements' by next to nothing, and Bi's in Bi₂Se₃ by over half.", "We haven't compared a gradient at Pb with measurement, so the known error doesn't cover it.", "The gradients are those of the magnetic state, whose order, uneven filling of the orbitals or slight distortion can give a site a gradient or an asymmetry that the structure's symmetry forbids. Where it makes a site's atoms differ, the largest is given. An NQR line leaves out the hyperfine field of that order, which would split it.", "The remaining notes are on the crystal's structure and ground state.", "Nearly all the compounds of Cm from which the hull is built are copies of like elements' compounds, so a missing competing phase is likelier than usual.", "The gap in r²SCAN is typically 20 to 30% too narrow, by our tests.", "With spin–orbit coupling a gap in r²SCAN is usually too narrow, so it needn't be nearer the real one than the gap without.", "r²SCAN can choose the wrong magnetic order, or give one to a crystal that really has none."], "caution": "Some of these results are doubtful; see the notes after them.", "structure": {"cell": {"a": 10.393, "b": 5.872, "c": 10.356, "beta": 107.94}, "sites": [["Pb", "8f", 0.1333, 0.2157, 0.6242], ["Cm", "4e", 0, 0.2537, 0.25], ["Sb", "4c", 0.25, 0.25, 0], ["O", "8f", 0.0988, 0.1933, 0.0784], ["O", "8f", 0.1543, 0.0478, 0.8448], ["O", "8f", 0.1643, 0.4751, 0.3945]], "relaxed_in": "r²SCAN", "starting_structure": "a guess, made by putting other elements into another crystal's structure, with its cell estimated from like compounds, by learned potentials and a fit to DFT's volumes"}, "values": {"sites": {"Pb": {"Vzz_1e21_V_per_m2": -17.3, "asymmetry": 0.36}, "Cm": {"Vzz_1e21_V_per_m2": null}, "Sb": {"Vzz_1e21_V_per_m2": 3.88, "asymmetry": 0.28, "Vzz_axis": "at 53° to its shortest bond (to O)", "isotope": "121Sb", "quadrupole_coupling_size_MHz": 50.9, "highest_NQR_line_MHz": 15.0}, "O1": {"Vzz_1e21_V_per_m2": 6.74, "asymmetry": 0.44, "isotope": "17O", "quadrupole_coupling_size_MHz": 4.17, "highest_NQR_line_MHz": 1.21}, "O2": {"Vzz_1e21_V_per_m2": 7.31, "asymmetry": 0.22, "isotope": "17O", "quadrupole_coupling_size_MHz": 4.52, "highest_NQR_line_MHz": 1.34}, "O3": {"Vzz_1e21_V_per_m2": 6.44, "asymmetry": 0.48, "isotope": "17O", "quadrupole_coupling_size_MHz": 3.99, "highest_NQR_line_MHz": 1.15}}}, "ground_state": {"method": "r²SCAN", "program": "dft", "energy_above_hull_meV_per_atom": 26, "magnetic_order": "antiferromagnetic"}, "notes_on_the_results": {"notes": ["In 10²¹ V/m², Vzz comes out as +23.1 (asymmetry 0.98) at Cm. That isn't given as a value, since the f shell may be partly filled, and this calculation can't be relied on for which of its orbitals are filled.", "By Löwdin's projections, Sb's p orbital along the axis of Vzz holds 0.59 electrons, and the two across it 0.60 each on average. These counts move charge from anions to cations, so they compare only between sites with like neighbours, and to about 0.03 electron. In our tests an imbalance of under 0.2 electron followed the gradient poorly.", "Where the asymmetry is near 1, Vzz's sign and axis say little."]}, "run_times": {"this_property": ["r²SCAN single point with electric field gradients (20 atoms, 147 k-points, spin-polarised): 32 s on 16 vCPUs (AMD EPYC).", "r²SCAN single point (20 atoms, 147 k-points, spin-polarised): 78 s on 16 vCPUs (Intel Xeon).", "Together these used 29 vCPU-minutes."]}}